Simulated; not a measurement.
{"formula": "Cu2Au5", "space_group": "C2/c", "property": "relaxed structure and formation energy", "method": {"name": "r²SCAN", "program": "dft", "known_error": "On alloys and other crystals with few anions or none in our tests, it missed measured formation enthalpies by 0.05 eV per atom and volumes by 1.5% on average. Its competing phases and elements may have used any of our builds. Put on one zero, their energies agreed within 0.13 meV per atom in nine of ten, but about one magnetic run in fifty ended in another state."}, "notes": ["A learned potential took the relaxation's first steps, and DFT finished it. No distortion of lower symmetry was looked for, except any that an order of spins or orbitals brings, so the crystal may be unstable against one.", "The values with spin–orbit coupling rest on a further run, with no atom moved. All the others leave it out.", "The hull is built from a list of measured and predicted phases of these elements, in the same method. Most of those were relaxed by a learned potential and then loosely by DFT, which in a few left the potential's cell as it was.", "In our tests the cohesive energies of 22 transition metals missed by 0.4 eV per atom on average, and a compound carries its elements' errors in proportion.", "The states at the Fermi level are averaged over about 0.1 eV.", "A label such as Au1 counts that element's sites, in the structure's order.", "The formation energy is relative to fcc Cu and fcc Au.", "Our list of phases has no other structure of this formula, so none was compared."], "values": {"formation_energy_eV_per_atom": -0.011, "energy_above_hull_meV_per_atom": 29, "cohesive_energy_eV_per_atom": 3.57, "band_gap_eV": 0.0, "states_at_fermi_level_per_eV_per_atom": 0.29, "unenhanced_sommerfeld_coefficient_mJ_per_K2_per_mol_of_atoms": 0.68, "density_g_per_cm3": 16.5, "volume_Å3_per_atom": 15.99, "magnetic_order": "none", "formation_energy_with_spin_orbit_eV_per_atom": -0.017, "band_gap_with_spin_orbit_eV": 0.0, "states_at_fermi_level_with_spin_orbit_per_eV_per_atom": 0.3, "dimensions_of_bonding": 3, "is_polar": false, "nearest_neighbours_Å": {"Cu–Au": 2.68, "Au–Au": 2.78}, "neighbours": {"Cu": "10 Au at 2.68 to 2.90 Å and 2 Cu at 2.92 and 2.94 Å [anticuboctahedron]", "Au1": "6 Cu (2 at 2.71, 2 at 2.76 and 2 at 2.90 Å) and 6 Au (2 at 2.79, 2 at 2.83 and 2 at 2.87 Å) [anticuboctahedron]", "Au2": "4 Cu (1 at 2.68, 1 at 2.71 and 2 at 2.74 Å) and 8 Au at 2.79 to 3.17 Å", "Au3": "9 Au at 2.78 to 3.02 Å and 3 Cu (1 at 2.80, 1 at 2.83 and 1 at 2.90 Å) [anticuboctahedron]"}, "lowest_mixture_of_other_formulas": [{"formula": "CuAu2", "space_group": "I4/mmm", "share_of_atoms": 0.857, "formation_energy_eV_per_atom": -0.046, "structure_is_from": "Alexandria"}, {"formula": "Au", "share_of_atoms": 0.143}], "energy_above_that_mixture_meV_per_atom": 29}, "structure": {"cell": {"a": 12.762, "b": 4.788, "c": 7.34, "beta": 93.38}, "sites": [["Cu", "8f", 0.0733, 0.1846, 0.1047], ["Au", "4e", 0, 0.7074, 0.25], ["Au", "8f", 0.1295, 0.3154, 0.4566], ["Au", "8f", 0.2153, 0.173, 0.8221]], "relaxed_in": "r²SCAN", "before_relaxation": {"source": "a calculated one from the Alexandria database", "space_group": "C2/c", "cell": {"a": 12.925, "b": 4.769, "c": 7.543, "beta": 94.57}, "sites": [["Cu", "8f", 0.0734, 0.1884, 0.1065], ["Au", "4e", 0, 0.707, 0.25], ["Au", "8f", 0.1301, 0.312, 0.46], ["Au", "8f", 0.2157, 0.1766, 0.8225]]}}, "notes_on_the_results": {"notes": ["The relaxed crystal is itself among the listed phases, one from Alexandria.", "No lower state came from starting with parallel spins."]}, "run_times": {"relaxation_and_ground_state": ["The learned potential PET-MAD, first guess at the structure, which DFT may not use (14 atoms): 13 s on 4 vCPUs (AMD EPYC).", "r²SCAN single point, 5 runs (14 atoms): from 19 s (45 k-points, spin-polarised) to 2.2 min (400 k-points) on 4 vCPUs, summing to 4.5 min.", "r²SCAN relaxation, 2 runs (14 atoms, 6 steps): 2.2 min (200 k-points) and 2.3 min (400 k-points) on 4 vCPUs (Intel Xeon).", "r²SCAN single point with band energies (14 atoms, 225 k-points, bands at 264 k-points): 3 s on one H100 GPU.", "r²SCAN single point with density of states (14 atoms, 80 k-points, 640-point k-mesh for the density of states): 73 s on 4 vCPUs (Intel Xeon Platinum 8488C).", "r²SCAN+SOC single point with density of states (14 atoms, 80 k-points, 640-point k-mesh for the density of states): 74 s on 16 vCPUs (AMD EPYC).", "Together these used 62 vCPU-minutes and 3 s of an H100."]}}